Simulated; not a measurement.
{"formula": "RhIrIn2", "space_group": "Fm-3m", "property": "band gap", "method": {"name": "HSE06, without phonons or spin–orbit coupling", "program": "dft", "known_error": "In our tests HSE06 closed several narrow gaps, of up to 0.3 eV, and an optical one of 0.75 eV. A zero can also be false where the real crystal has a lower symmetry."}, "structure": {"cell": {"a": 6.43}, "sites": [["Rh", "4a", 0, 0, 0], ["Ir", "4b", 0.5, 0.5, 0.5], ["In", "8c", 0.25, 0.25, 0.25]], "relaxed_in": "r²SCAN", "starting_structure": "a calculated one from the Alexandria database"}, "values": {"band_gap_eV": 0.0, "band_gap_with_spin_orbit_eV": null}, "ground_state": {"method": "r²SCAN", "program": "dft", "energy_above_hull_meV_per_atom": 49, "band_gap_eV": 0.0, "band_gap_with_spin_orbit_eV": 0.0, "magnetic_order": "none"}, "notes_on_the_results": {"notes": ["HSE06 with spin–orbit coupling wasn't run, since so plain a metal would have no gap with it either."]}, "run_times": {"this_property": ["HSE06 single point with band energies (4 atoms, 6×6×6 k-mesh, bands at 4 k-points): 9 s on 16 vCPUs (AMD EPYC)."]}}